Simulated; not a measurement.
{"formula": "KGd2CuSe4", "space_group": "Cmcm", "property": "effective masses", "method": {"name": "r²SCAN+rVV10 without spin–orbit coupling or phonons, as the bare bands' conductivity masses, averaged over each edge's carriers at 300 K", "program": "The DFT code and BoltzTraP2 26.3.1", "known_error": "We have no test on magnets, whose masses depend strongly on the functional."}, "notes": ["A carrier's mass is the harmonic mean over directions.", "The distance to the next band is the least at one k-point, among the states within 0.1 eV of the edge.", "Spin–orbit coupling on its heavy atoms can change the masses markedly.", "The moments are held in their order, which a real crystal may have lost at 300 K. Another order, even of nearly the same energy, can halve or double a heavy mass.", "Coordinates of k are in the reciprocal axes of the conventional cell.", "The remaining notes are on the crystal's structure and ground state.", "r²SCAN+rVV10 can choose the wrong magnetic order, or give one to a crystal that really has none."], "caution": "The crystal's structure or ground state is in some doubt; see the notes after the results.", "values": {"electron_mass_mₑ": 0.73, "electron_masses_by_direction_mₑ": {"along a": 0.34, "along b": 1.1, "along c": 3.8}, "electron_density_of_states_mass_mₑ": 1.1, "effective_density_of_conduction_states_at_300_K_per_cm3": 3e+19, "conduction_bottom_at": "zone-boundary point k = (0, 1, 0)", "distance_to_the_next_conduction_band_of_its_spin_eV": 0.0, "hole_mass_mₑ": 0.82, "hole_masses_by_direction_mₑ": {"along a": 0.37, "along c": 1.4, "along b": 3.8}, "hole_density_of_states_mass_mₑ": 1.1, "effective_density_of_valence_states_at_300_K_per_cm3": 2.9e+19, "valence_top_at": "Γ", "distance_to_the_next_valence_band_of_its_spin_eV": 0.07}, "structure": {"cell": {"a": 4.115, "b": 13.994, "c": 14.285}, "sites": [["K", "4c", 0, 0.1108, 0.25], ["Gd", "8f", 0, 0.3652, 0.0639], ["Cu", "4c", 0, 0.8402, 0.25], ["Se", "4a", 0, 0, 0], ["Se", "4c", 0, 0.4357, 0.25], ["Se", "8f", 0, 0.2664, 0.6143]], "relaxed_in": "r²SCAN+rVV10", "starting_structure": "a calculated one from the Materials Project"}, "ground_state": {"method": "r²SCAN+rVV10", "program": "dft", "energy_above_hull_meV_per_atom": 0, "magnetic_order": "antiferromagnetic"}, "notes_on_the_results": {"notes": ["The remaining notes are on the crystal's structure and ground state.", "At its size, the gap in r²SCAN+rVV10 is typically 20 to 40% too narrow, by our tests, and can be under half the real one."]}, "run_times": {"this_property": ["r²SCAN+rVV10 single point with band energies, 6 runs (16 atoms, 96 k-points, spin-polarised): from 57 s (bands at 40 k-points) to 4.5 min (bands at 320 k-points) on 16 vCPUs (AMD EPYC), summing to 15 min.", "BoltzTraP2, band interpolation and Boltzmann transport (16 atoms, 12 bands, 479 irreducible k-points): 19 s on 4 vCPUs (AMD EPYC).", "Together these used 3.9 vCPU-hours."]}}